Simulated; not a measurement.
{"formula": "CuSb2", "space_group": "P-3m1", "property": "plasma frequency and Fermi velocity", "method": {"name": "r²SCAN+rVV10", "program": "The DFT code and BoltzTraP2 26.3.1", "known_error": "In our tests on 28 metals, its plasma frequencies missed the measured ones by 13% in the median and were mostly too high, most of all in the magnets Fe and FeSn, at 1.7 and 2.6 times the measured."}, "notes": ["BoltzTraP2 interpolated the bands from 885 irreducible k-points. The sums over the Fermi surface are at 300 K, without spin–orbit coupling. The plasma frequency is Drude's, unscreened. All electrons are taken to have one mean free path λ, which isn't calculated. Correlations that make electrons heavier are left out."], "structure": {"cell": {"a": 3.986, "c": 4.902}, "sites": [["Cu", "1a", 0, 0, 0], ["Sb", "2d", "1/3", "2/3", 0.2562]], "relaxed_in": "r²SCAN+rVV10", "starting_structure": "a calculated one from the Alexandria database"}, "values": {"plasma_frequency_eV": 7.54, "rms_fermi_velocity_1e5_m_per_s": 10.6, "resistivity_times_mean_free_path_1e-16_ohm_m2": 9.58, "lowest_plasma_frequency_eV": 6.93, "highest_plasma_frequency_eV": 7.82, "resistivity_times_mean_free_path_along_best_axis_1e-16_ohm_m2": 9.01, "resistivity_times_mean_free_path_along_worst_axis_1e-16_ohm_m2": 11.0}, "ground_state": {"method": "r²SCAN+rVV10", "program": "dft", "energy_above_hull_meV_per_atom": 109, "magnetic_order": "none"}, "notes_on_the_results": {"notes": ["The plasma frequency is 7.82 eV in the ab plane and 6.93 along c, with a root mean square of 7.54. On their own k-mesh, these sums have 0.43 states per eV and atom at the Fermi level.", "The resistivity times λ is 9.01 × 10⁻¹⁶ Ω m² in the ab plane and 11.0 along c, with a harmonic mean of 9.58.", "The remaining notes are on the crystal's structure and ground state.", "Another structure of this formula, one built by analogy with a form of AuSb₂, in space group Pa-3, lies 19 meV per atom below the crystal."]}, "run_times": {"this_property": ["r²SCAN+rVV10 single point with band energies, 4 runs (3 atoms, 800 k-points): from 15 s (bands at 131 k-points) to 19 s (bands at 394 k-points) on 4 vCPUs (Intel Xeon), summing to 66 s.", "r²SCAN+rVV10 single point with band energies (3 atoms, 800 k-points, bands at 885 k-points): 7 s on 16 vCPUs (Intel Xeon).", "BoltzTraP2, band interpolation and Boltzmann transport, 3 runs (3 atoms, 6 bands): from 8 s (131 irreducible k-points) to 11 s (885 irreducible k-points) on 4 vCPUs (AMD EPYC), summing to 27 s.", "Together these used 8.1 vCPU-minutes."]}}